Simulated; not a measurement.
{"formula": "CrFe7", "space_group": "I4/mmm", "property": "optical response and colour of a metal", "method": {"name": "r²SCAN", "program": "dft", "known_error": "In our tests on 21 metals, its reflectance near 633 nm missed the measured one by 4 percentage points in the median, but by 19 to 28 in copper, TiN and AuAl₂, and in an earlier test by 38 in VN."}, "notes": ["The spectrum is that of independent particles, without local fields or spin–orbit coupling. The free electrons' damping isn't calculated, but taken as 0.1 eV. The transitions between bands are smeared by 0.1 eV, and their lifetimes, which would smooth peaks and dips, are left out.", "A reflectance is a flat surface's at normal incidence, and the colour is that of its mirror reflection in daylight. They and ε are means over polarisations. The film is free-standing and has that mean ε, and the sunlight is AM1.5G. The sphere is far smaller than the wavelength, and a value for a range is a mean over photon energy. The dip is the lowest clear local minimum from 390 to 750 nm, and its place is only rough.", "These are the figures of the magnetic order that is given, and can change much with that order. The plasma energy and colour can be far off if the moments are false.", "The lowest plasmon is taken as the first energy at which ε₁ rises through zero with an ε₂ under 2, or under 5 if that zero is sharp. The strongest peak of energy loss can lie far higher. Over 8 eV ε₁ often grazes zero, so the plasmon can be many eV wide, and another zero could have counted. Its energy hasn't been tested against measurement.", "The remaining notes are on the crystal's structure and ground state.", "r²SCAN puts the magnetic metals Cr, Fe and Co too low in energy beside many of their compounds, so one that has been made can seem unstable, most of all where that element is among its competing phases.", "r²SCAN can give a metal moments that are too large, or that the real one lacks, and can choose the wrong order."], "values": {"unscreened_plasma_energy_of_free_electrons_eV": 4.17, "least_unscreened_plasma_energy_over_polarisations_eV": 3.39, "polarisation_of_plasmon_and_onset": "across c", "lowest_plasmon_eV": 9.1, "interband_onset_eV": null, "reflectance_percent": {"450 nm": 56, "550 nm": 61, "633 nm": 62, "650 nm": 62}, "permittivity_at_633_nm": {"ε1": -3.5, "ε2": 29}, "dip_in_reflectance": {"wavelength_nm": 390, "reflectance_percent": 54}, "interband_ε2": {"0.5 eV": 74, "0.75 eV": 60, "1 eV": 48, "1.25 eV": 42, "1.5 eV": 36, "2 eV": 29, "3 eV": 18, "5 eV": 7.2}, "plasmonic_quality_−ε1/ε2_at_633_nm": 0.12, "colour_CIELAB": {"L*": 82, "a*": 0, "b*": 5, "C*": 5}, "sunlight_absorbed_by_an_opaque_piece_percent": 37, "daylight_through_a_10_nm_film_percent": 17, "width_of_hyperbolic_range_eV": 0.0, "absorption_of_a_small_sphere_in_water_um2_per_um3": {"400 to 700 nm": 12, "700 to 1350 nm": 3.8}, "mean_interband_ε2_from_800_to_2500_nm": 50}, "structure": {"cell": {"a": 4.043, "c": 11.505}, "sites": [["Cr", "2a", 0, 0, 0], ["Fe", "2b", 0, 0, 0.5], ["Fe", "4e", 0, 0, 0.251], ["Fe", "8g", 0, 0.5, 0.1267]], "relaxed_in": "r²SCAN", "starting_structure": "a calculated one from the Alexandria database"}, "ground_state": {"method": "r²SCAN", "program": "dft", "energy_above_hull_meV_per_atom": 31, "magnetic_order": "ferrimagnetic"}, "notes_on_the_results": {"notes": ["The free electrons' plasma energy is 4.17 eV (4.5 across c and 3.4 along c). The plasmon is given for light polarised across c, where the crystal conducts best. That polarisation's ε₁ first rises through zero at 7.41 eV, but with an ε₂ of 3.7 that is too damped to count as a plasmon. With such a loss a zero counts only if its width is under a fifth of its energy, and this one's width is 4.56 eV. The lowest zero that is sharp, or has little loss, is the plasmon at 9.10 eV.", "Up to 8 eV, the mean ε₂ of the transitions between bands has a local peak of 5.4 at 7.7 eV. For light polarised across c, the ε₂ of the transitions between bands is already over 1 at 0.3 eV, the lowest energy that is looked at, so no onset is given. A clear window, in which it stays under 1 just above the plasmon, is looked for only where the plasmon lies under 5 eV.", "At 633 nm, depending on the polarisation, it reflects 60% across c and 64% along c, a contrast of 4 points.", "The absorption of a small sphere of it in water has no strong, clear peak between 0.5 and 5 eV, but rises to 72 μm² per μm³ by 5 eV. The sphere's plasmon needs ε₁ near −3.5 and a small ε₂.", "From 0.34 eV to 1.16 eV, ε₁ is negative for one polarisation and positive for another, and that is the widest of several such stretches. But to count as hyperbolic it has to be larger in size than ε₂ in both, and no such range is 0.05 eV wide. Within that stretch it comes nearest at 0.51 eV, where ε is −44 + 82i across c and 21 + 93i along c."]}, "run_times": {"this_property": ["r²SCAN single point with independent-particle optics (8 atoms, 864 k-points, 144 bands, k·p interpolation between the k-points, spin-polarised): 4.5 min on 4 vCPUs (AMD EPYC)."]}}